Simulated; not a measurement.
{"formula": "SrRuZn2Ga", "space_group": "P4/mmm", "property": "Bader charges", "method": {"name": "r²SCAN, with Bader's analysis of the density", "program": "our DFT code", "known_error": "In our tests on over 100 crystals, our DFT code's and VASP's mean charges of an element differed by 0.01 e in the median, and by about 0.3 e at most, in perchlorates, where our DFT code's match a calculation with all the electrons."}, "notes": ["A Bader charge is not an oxidation state: in a salt it's usually smaller, and in an alloy it also counts how the atoms share the space.", "Our own script averages the atoms' charges, and gives any maximum of the density on a bond between two like atoms of a non-metal or metalloid to those atoms.", "Electrons between the atoms, as in an electride, count as an atom's unless the density has a maximum there."], "structure": {"cell": {"a": 4.825, "c": 4.72}, "sites": [["Sr", "1a", 0, 0, 0], ["Ru", "1d", 0.5, 0.5, 0.5], ["Zn", "2e", 0, 0.5, 0.5], ["Ga", "1c", 0.5, 0.5, 0]], "relaxed_in": "r²SCAN", "starting_structure": "a calculated one from the Alexandria database"}, "values": {"mean_charges_e": {"Sr": 1.44, "Ru": -1.07, "Zn": -0.12, "Ga": -0.12}, "mean_basin_volumes_Å3": {"Sr": 20.6, "Ru": 23.0, "Zn": 21.6, "Ga": 23.2}}, "ground_state": {"method": "r²SCAN", "program": "our DFT code", "energy_above_hull_meV_per_atom": 10, "magnetic_order": "none"}, "run_times": {"this_property": ["Our DFT code, r²SCAN single point with Bader charges (5 atoms, 800 k-points): 15 s on 4 vCPUs (AMD EPYC)."]}}